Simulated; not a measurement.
{"formula": "KTlGeO4", "space_group": "P2_1/m", "property": "band gap", "method": {"name": "HSE06, without phonons or spin–orbit coupling, but for the values that name the coupling", "program": "dft", "known_error": "In our tests on 31 oxides and halides of Zn, Cd, Ga, In, Ge, Sn or Sb, HSE06's gap was nearly always narrower than the measured one, by 0.55 eV on average."}, "notes": ["The change that spin–orbit coupling makes to the gap is from HSE06 made self-consistent with it."], "values": {"band_gap_eV": 2.65, "gap_type": "direct", "valence_top_at": "Γ", "conduction_bottom_at": "Γ", "least_direct_gap_eV": 2.65, "band_gap_with_spin_orbit_eV": 2.66, "least_direct_gap_with_spin_orbit_eV": 2.66}, "structure": {"cell": {"a": 5.683, "b": 5.819, "c": 7.245, "beta": 107.6}, "sites": [["K", "2e", 0.1998, 0.25, 0.4363], ["Tl", "2e", 0.2974, 0.25, 0.9552], ["Ge", "2e", 0.7596, 0.25, 0.8377], ["O", "2e", 0.9457, 0.25, 0.6855], ["O", "2e", 0.9725, 0.25, 0.0695], ["O", "4f", 0.4598, 0.5228, 0.1887]], "relaxed_in": "r²SCAN", "starting_structure": "a calculated one from the Alexandria database"}, "ground_state": {"method": "r²SCAN", "program": "dft", "energy_above_hull_meV_per_atom": 66, "band_gap_eV": 1.63, "band_gap_with_spin_orbit_eV": 1.64, "magnetic_order": "none"}, "run_times": {"this_property": ["HSE06 single point with band energies (14 atoms, 40 k-points, bands at 4 k-points): 21 s on 16 vCPUs (Intel Xeon).", "HSE06 single point (14 atoms, 3×3×3 k-mesh): 11 s on 16 vCPUs (Intel Xeon).", "HSE06+SOC single point (14 atoms, 3×3×3 k-mesh): 86 s on 16 vCPUs (Intel Xeon).", "Together these used 31 vCPU-minutes."]}}